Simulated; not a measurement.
{"formula": "NaPb2NpTe4", "space_group": "P2/m", "property": "effective masses", "method": {"name": "r²SCAN+rVV10 without spin–orbit coupling or phonons, as the bare bands' conductivity masses, averaged over each edge's carriers at 300 K", "program": "The DFT code and BoltzTraP2 26.3.1", "known_error": "We have no test on magnets or on bands as narrow as its electrons', whose masses depend strongly on the functional, and whose real carriers often hop as small polarons."}, "notes": ["A carrier's mass is the harmonic mean over directions.", "The distance to the next band is the least at one k-point, among the states within 0.1 eV of the edge.", "The moments are held in their order, which a real crystal may have lost at 300 K. Another order, even of nearly the same energy, can halve or double a heavy mass.", "In reality an actinide's 5f bands are much changed by spin–orbit coupling and by correlation, which are left out, so the figures for any edge that is made of them are only a rough guide.", "The remaining notes are on the crystal's structure and ground state.", "A partly filled 5f shell has several states in r²SCAN, and a calculation can end in one that is up to 0.1 eV per atom above the lowest, with another gap and another ranking of the magnetic orders.", "The ground state's moments on neptunium are the spins alone, without the orbital moments that spin–orbit coupling brings. The real moments on neptunium, and their order, may be quite different, or they may vanish.", "The ground state's two gaps alone don't show whether spin–orbit coupling has inverted the bands.", "With moments on an open 5f shell, the gap in r²SCAN+rVV10 was typically one to two thirds of HSE06's in our tests, both without spin–orbit coupling, which may narrow them.", "With spin–orbit coupling a gap in r²SCAN+rVV10 is usually too narrow, unless the bands are inverted, so it needn't be nearer the real one than the gap without.", "r²SCAN+rVV10 can choose the wrong magnetic order, or give one to a crystal that really has none."], "caution": "Some of these results are doubtful; see the notes after them.", "structure": {"cell": {"a": 7.822, "b": 4.551, "c": 7.935, "beta": 108.93}, "sites": [["Na", "1a", 0, 0, 0], ["Pb", "1f", 0, 0.5, 0.5], ["Pb", "1g", 0.5, 0, 0.5], ["Np", "1e", 0.5, 0.5, 0], ["Te", "2m", 0.2556, 0, 0.7586], ["Te", "2n", 0.2531, 0.5, 0.2432]], "relaxed_in": "r²SCAN+rVV10", "starting_structure": "a calculated one from the Alexandria database"}, "values": {"electron_mass_mₑ": 3.7, "electron_masses_by_direction_mₑ": {"along b": 2.1, "at 5° from [101]": 3.4, "at 6° from [10−1]": 32}, "electron_density_of_states_mass_mₑ": 9.2, "effective_density_of_conduction_states_at_300_K_per_cm3": 7e+20, "distance_to_the_next_conduction_band_of_its_spin_eV": 0.02, "hole_mass_mₑ": 0.59, "hole_masses_by_direction_mₑ": {"at 11° from [10−1]": 0.23, "at 10° from [101]": 2.5, "along b": 2.7}, "hole_density_of_states_mass_mₑ": 0.96, "effective_density_of_valence_states_at_300_K_per_cm3": 2.4e+19, "distance_to_the_next_valence_band_of_its_spin_eV": 0.16}, "ground_state": {"method": "r²SCAN+rVV10", "program": "dft", "energy_above_hull_meV_per_atom": 34, "magnetic_order": "antiferromagnetic"}, "notes_on_the_results": {"notes": ["Spin–orbit coupling, which is left out, takes much of r²SCAN+rVV10's gap, so the real masses may be far from these, and even several times lighter.", "HSE06 puts a band edge in another valley, so the masses may differ from these.", "The magnetic cell is twice as large as the crystal's primitive cell. That folds the bands, so the next band can be the same one, brought from another wavevector."]}, "run_times": {"this_property": ["r²SCAN+rVV10 single point with band energies, 6 runs (16 atoms, 64 k-points, spin-polarised): from 2.3 min (bands at 37 k-points) to 30 min (bands at 320 k-points) on 16 vCPUs, summing to 96 min.", "BoltzTraP2, band interpolation and Boltzmann transport (16 atoms, 18 bands, 790 irreducible k-points): 26 s on 4 vCPUs (Intel Xeon).", "Together these used 26 vCPU-hours."]}}